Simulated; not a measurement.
{"formula": "Mn3IrSi", "space_group": "P2_13", "property": "a calculation that gave no result", "of": {"calculation": "magnetocrystalline anisotropy", "settings": {"functional": "r2SCAN", "self-consistent": false}}, "method": {"name": "magnetocrystalline anisotropy, for the crystal as relaxed in r²SCAN", "program": "dft"}, "notes": ["The remaining notes are on the crystal's structure and ground state.", "r²SCAN can give a metal moments that are too large, or that the real one lacks, and can choose the wrong order.", "r²SCAN's large moments on Mn made several metals' volumes over 5% too large in our tests."], "caution": "The crystal's structure or ground state is in some doubt; see the notes after the results.", "structure": {"cell": {"a": 6.526}, "sites": [["Mn", "12b", 0.0439, 0.1308, 0.7946], ["Ir", "4a", 0.5671, 0.5671, 0.5671], ["Si", "4a", 0.1863, 0.1863, 0.1863]], "relaxed_in": "r²SCAN", "starting_structure": "a calculated one from the Materials Project"}, "ground_state": {"method": "r²SCAN", "program": "dft", "energy_above_hull_meV_per_atom": 0, "magnetic_order": "ferrimagnetic", "kind_of_order_is_decided_in_this_method": false}, "notes_on_the_results": {"notes": ["The anisotropy is not settled, since the spins' response to spin–orbit coupling comes out unstable. An unstable response may be the method's fault, or the calculated collinear order may be no minimum.", "The remaining notes are on the crystal's structure and ground state.", "The magnetic order is undecided, since the lowest states are too close to rank with confidence.", "A non-collinear magnetic order, of which none was calculated, is likely to be lower.", "In its magnetic order, a distortion strains the crystal by up to 1.6% and shifts atoms by up to 0.07 Å, which is averaged out in the structure that is given."]}, "run_times": {"this_calculation": ["r²SCAN single point with force-theorem magnetic anisotropy, stopped by an error, 3 runs (20 atoms, 128 k-points, spin-polarised): 2.7 to 4.4 min each on 16 vCPUs (AMD EPYC), summing to 9.9 min."]}}